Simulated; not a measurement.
{"formula": "CeB4O6(OH)2Cl", "space_group": "Cc", "property": "Bader charges", "method": {"name": "r²SCAN+U (U = 1 eV on Ce), with Bader's analysis of the density", "program": "our DFT code", "known_error": "In our tests on over 100 crystals, our DFT code's and VASP's mean charges of an element differed by 0.01 e in the median, and by about 0.3 e at most, in perchlorates, where our DFT code's match a calculation with all the electrons."}, "notes": ["Sites are numbered by element in the order of the structure's list, and are given only where an element's atoms differ by 0.05 e or more.", "A Bader charge is not an oxidation state: in a salt it's usually smaller, and in an alloy it also counts how the atoms share the space.", "Our own script averages the atoms' charges, and gives any maximum of the density on a bond between two like atoms of a non-metal or metalloid to those atoms.", "The remaining notes are on the crystal's structure and ground state.", "In our tests on UO₂, CeO₂ and CeF₃, the gap in r²SCAN+U was about 1 to 3 eV too narrow (against the measured gaps in Chen and Kaltsoyannis, J. Phys. Chem. C 126, 11426, 2022; Lukens et al., Chemical Science, 2023; and Itoh et al., Journal of Luminescence, 2009).", "r²SCAN+U can choose the wrong magnetic order, or give one to a crystal that really has none."], "caution": "The crystal's structure or ground state is in some doubt; see the notes after the results.", "structure": {"cell": {"a": 6.514, "b": 11.227, "c": 9.753, "beta": 105.06}, "sites": [["Ce", "4a", 0, 0.2058, 0], ["H", "4a", 0.0647, -0.008, 0.1945], ["H", "4a", 0.198, 0.2072, 0.657], ["B", "4a", 0.1538, 0.0955, 0.3708], ["B", "4a", 0.3134, 0.4459, 0.9194], ["B", "4a", 0.3996, 0.2435, 0.8476], ["B", "4a", 0.4702, 0.0333, 0.9374], ["O", "4a", 0.0162, 0.0161, 0.4306], ["O", "4a", 0.1102, 0.0736, 0.2161], ["O", "4a", 0.1159, 0.2179, 0.3995], ["O", "4a", 0.1872, 0.4631, 0.4506], ["O", "4a", 0.2457, 0.3346, 0.8773], ["O", "4a", 0.3487, 0.2233, 0.6936], ["O", "4a", 0.3534, 0.1352, 0.9205], ["O", "4a", 0.3786, 0.0748, 0.442], ["Cl", "4a", 0.3639, 0.3243, 0.193]], "relaxed_in": "r²SCAN+U (U = 1 eV on Ce)", "starting_structure": "a measured one from the Crystallography Open Database"}, "values": {"mean_charges_e": {"Ce": 2.3, "H": 0.6, "B": 2.44, "O": -1.56, "Cl": -0.73}, "charges_of_unlike_sites_e": {"O1": -1.61, "O2": -1.4, "O3": -1.61, "O4": -1.64, "O5": -1.62, "O6": -1.4, "O7": -1.62, "O8": -1.62}, "mean_basin_volumes_Å3": {"Ce": 17.5, "H": 2.1, "B": 1.4, "O": 14.3, "Cl": 27.3}}, "ground_state": {"method": "r²SCAN+U", "program": "our DFT code", "energy_above_hull_meV_per_atom": 0, "magnetic_order": "ferromagnetic", "kind_of_order_is_decided_in_this_method": false}, "notes_on_the_results": {"notes": ["The basins leave out 2% of the cell, where the density is under 0.001 electrons per bohr³.", "The remaining notes are on the crystal's structure and ground state.", "The magnetic order is undecided, since the lowest states are too close to rank with confidence."]}, "run_times": {"this_property": ["Our DFT code, r²SCAN+U single point with Bader charges (32 atoms, 135 k-points, spin-polarised): 1.8 min on 16 vCPUs (AMD EPYC)."]}}